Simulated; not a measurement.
{"formula": "PbTiO3", "space_group": "P2/c", "property": "elastic stiffness", "method": {"name": "r²SCAN, from the stresses under strains of about 1% with the atoms relaxed, at 0 K", "program": "dft", "known_error": "In our tests of r²SCAN on semiconductors and insulators without moments, the bulk modulus was typically 6% from the measured one (167 crystals), and the shear modulus 4%, mostly too high (57)."}, "notes": ["The constants are the independent ones, in Voigt's notation, with x along a and y in the plane of a and b.", "The first three moduli are a polycrystal's, as Hill's means of Reuss's and Voigt's bounds, and they give the sound speeds and the Debye temperature. The hydrostatic bulk modulus is a single crystal's, in the limit of zero pressure. The minimum conductivity is Cahill's estimate of what vibrations alone would carry in the same solid fully disordered, at high temperature, and isn't the crystal's.", "An elastically stable crystal can still have unstable vibrations.", "The values leave out spin–orbit coupling.", "The remaining notes are on the crystal's structure and ground state.", "In a wide-gap oxide of Ti, V, Nb, Ta, Mo or W, the gap in r²SCAN is typically 0 to 15% below the measured edge of absorption, by our tests.", "With spin–orbit coupling a gap in r²SCAN is usually too narrow, so it needn't be nearer the real one than the gap without."], "caution": "The crystal's structure or ground state is in some doubt; see the notes after the results.", "values": {"bulk_modulus_GPa": 48.2, "shear_modulus_GPa": 25.4, "young_modulus_GPa": 64.9, "poisson_ratio": 0.28, "elastically_stable": true, "elastic_constants_GPa": {"C11": 93.2, "C12": 40.7, "C13": 40.5, "C22": 55.0, "C23": 18.5, "C33": 125, "C44": 19.2, "C55": 37.1, "C66": 29.1, "C15": 15.8, "C25": -2.3, "C35": 27.9, "C46": 2.8}, "density_g_per_cm3": 5.9, "hydrostatic_bulk_modulus_GPa": 43.9, "bulk_modulus_bounds_GPa": [43.9, 52.6], "shear_modulus_bounds_GPa": [22.2, 28.7], "universal_anisotropy_index": 1.7, "bulk_over_shear_modulus": 1.9, "young_moduli_along_x_y_z_GPa": [53.0, 34.3, 93.8], "linear_compressibilities_along_x_y_z_per_TPa": [2.91, 13.8, 6.11], "longitudinal_sound_speed_km_per_s": 3.73, "transverse_sound_speed_km_per_s": 2.07, "mean_sound_speed_km_per_s": 2.31, "debye_temperature_K": 267, "minimum_lattice_thermal_conductivity_W_per_m_K": 0.66}, "measured": ["Measured on TiPbO3 (P4mm): Debye temperature 337 K (polycrystal, calorimetric, specific heat).", "Measured on PbTiO3 (perovskite, P4mm): Poisson's ratio 0.2 (ceramic, approximate).", "Measured on PbTiO3 (phase not stated): Poisson's ratio 0.2 (approximate, ceramic with PbTiO3 main phase).", "Measured on PbTiO3 (P4mm): Young's modulus 81 GPa (298 K).", "Measured on PbTiO3 (P4mm): bulk modulus 81.56 GPa.", "Measured on PbTiO3 (tetragonal perovskite, P4mm): bulk modulus 82.4 GPa (Birch-Murnaghan fit, K0' assumed 4.0, X-ray diffraction compression).", "Measured on PbTiO3 (tetragonal perovskite, P4mm): bulk modulus 85.7 GPa (X-ray diffraction).", "Measured on PbTiO3 (P4mm): density 7.72 g/cm³ (ceramic).", "Measured on PbTiO3 (macedonite, tetragonal perovskite, P4mm): density 7.82 g/cm³.", "Measured on PbTiO3 (P4mm): density 7.96 g/cm³."], "structure": {"cell": {"a": 5.68, "b": 5.169, "c": 6.022, "beta": 105.38}, "sites": [["Pb", "2e", 0, 0.2089, 0.25], ["Ti", "2f", 0.5, 0.706, 0.25], ["O", "2b", 0.5, 0.5, 0], ["O", "4g", 0.2293, 0.1032, 0.6521]], "relaxed_in": "r²SCAN", "starting_structure": "a calculated one from the Alexandria database"}, "ground_state": {"method": "r²SCAN", "program": "dft", "energy_above_hull_meV_per_atom": 52, "magnetic_order": "none"}, "notes_on_the_results": {"notes": ["The remaining notes are on the crystal's structure and ground state.", "The crystal's relaxation began in space group C2/c with 20 atoms in the primitive cell, and ended within 0.03 Å of the higher symmetry of space group P2/c.", "The crystal lies 52 meV per atom above another structure of this formula, a measured one (COD 2107521) in space group P4mm."]}, "run_times": {"this_property": ["r²SCAN relaxation in a fixed cell for the elastic constants, 9 runs (10 atoms, 120 k-points): from 5 s (1 step) to 17 s (6 steps) on 16 vCPUs (AMD EPYC), summing to 1.7 min."]}}